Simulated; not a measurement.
{"formula": "Pd4Pt3Ag", "space_group": "C2/m", "property": "Bader charges", "method": {"name": "r²SCAN, with Bader's analysis of the density", "program": "our DFT code", "known_error": "In our tests on over 100 crystals, our DFT code's and VASP's mean charges of an element differed by 0.01 e in the median, and by about 0.3 e at most, in perchlorates, where our DFT code's match a calculation with all the electrons."}, "notes": ["Sites are numbered by element in the order of the structure's list, and are given only where an element's atoms differ by 0.05 e or more.", "A Bader charge is not an oxidation state: in a salt it's usually smaller, and in an alloy it also counts how the atoms share the space.", "Our own script averages the atoms' charges, and gives any maximum of the density on a bond between two like atoms of a non-metal or metalloid to those atoms.", "Electrons between the atoms, as in an electride, count as an atom's unless the density has a maximum there.", "The values leave out spin–orbit coupling."], "caution": "The crystal's structure or ground state is in some doubt; see the notes after the results.", "values": {"mean_charges_e": {"Pd": 0.08, "Pt": -0.17, "Ag": 0.19}, "charges_of_unlike_sites_e": {"Pd1": 0.11, "Pd2": 0.05, "Pt1": -0.12, "Pt2": -0.2}, "mean_basin_volumes_Å3": {"Pd": 14.5, "Pt": 16.7, "Ag": 14.4}}, "structure": {"cell": {"a": 8.797, "b": 3.943, "c": 7.914, "beta": 116.74}, "sites": [["Pd", "4i", 0.2462, 0, 0.8742], ["Pd", "4i", 0.2511, 0, 0.3748], ["Pt", "2a", 0, 0, 0], ["Pt", "4i", 0.497, 0, 0.7565], ["Ag", "2c", 0, 0, 0.5]], "relaxed_in": "r²SCAN", "starting_structure": "a calculated one from the Alexandria database"}, "ground_state": {"method": "r²SCAN", "program": "our DFT code", "energy_above_hull_meV_per_atom": 38, "magnetic_order": "ferromagnetic"}, "notes_on_the_results": {"notes": ["The remaining notes are on the crystal's structure and ground state.", "DFT often gives a metal weak moments that the real one lacks, so this one's may not be real.", "The moments vanish in a run with spin–orbit coupling, so the magnetic order that is given may exist only without it."]}, "run_times": {"this_property": ["Our DFT code, r²SCAN single point with Bader charges (8 atoms, 810 k-points, spin-polarised): 43 s on 16 vCPUs (AMD EPYC)."]}}